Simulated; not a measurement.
{"formula": "Mg2Ag2Au5", "space_group": "P-1", "property": "optical response and colour of a metal", "method": {"name": "r²SCAN", "program": "dft", "known_error": "In our tests on 21 metals, its reflectance near 633 nm missed the measured one by 4 percentage points in the median, but by 19 to 28 in copper, TiN and AuAl₂, and in an earlier test by 38 in VN."}, "notes": ["The spectrum is that of independent particles, without local fields or spin–orbit coupling. The free electrons' damping isn't calculated, but taken as 0.1 eV. The transitions between bands are smeared by 0.1 eV, and their lifetimes, which would smooth peaks and dips, are left out.", "A reflectance is a flat surface's at normal incidence, and the colour is that of its mirror reflection in daylight. They and ε are means over polarisations. The film is free-standing and has that mean ε, and the sunlight is AM1.5G. The sphere is far smaller than the wavelength, and a value for a range is a mean over photon energy.", "r²SCAN puts the filled d bands of Ag and Au too high, so any transitions from them begin too low, in a true metal by some tenths of an eV.", "The lowest plasmon is taken as the first energy at which ε₁ rises through zero with an ε₂ under 2, or under 5 if that zero is sharp."], "values": {"unscreened_plasma_energy_of_free_electrons_eV": 6.98, "least_unscreened_plasma_energy_over_polarisations_eV": 6.29, "polarisation_of_plasmon_and_onset": "in the direction in which the crystal conducts best", "lowest_plasmon_eV": null, "interband_onset_eV": null, "reflectance_percent": {"450 nm": 58, "550 nm": 77, "633 nm": 83, "650 nm": 84}, "permittivity_at_633_nm": {"ε1": -16, "ε2": 7.2}, "interband_ε2": {"0.5 eV": 95, "0.75 eV": 57, "1 eV": 42, "1.25 eV": 20, "1.5 eV": 11, "2 eV": 6.4, "3 eV": 6.1, "5 eV": 4.1}, "plasmonic_quality_−ε1/ε2_at_633_nm": 2.3, "colour_CIELAB": {"L*": 90, "a*": -1, "b*": 15, "C*": 15}, "sunlight_absorbed_by_an_opaque_piece_percent": 20, "daylight_through_a_10_nm_film_percent": 42, "width_of_hyperbolic_range_eV": 0.0, "absorption_of_a_small_sphere_in_water_um2_per_um3": {"400 to 700 nm": 29, "700 to 1350 nm": 1.7}, "mean_interband_ε2_from_800_to_2500_nm": 41}, "structure": {"cell": {"a": 4.996, "b": 5.064, "c": 6.528, "alpha": 74.79, "beta": 82.95, "gamma": 80.38}, "sites": [["Mg", "2i", 0.1269, 0.5558, 0.7682], ["Ag", "2i", 0.2274, 0.1065, 0.5567], ["Au", "1a", 0, 0, 0], ["Au", "2i", 0.3209, 0.6634, 0.338], ["Au", "2i", 0.424, 0.2317, 0.1098]], "relaxed_in": "r²SCAN", "starting_structure": "a calculated one from the Alexandria database"}, "ground_state": {"method": "r²SCAN", "program": "dft", "energy_above_hull_meV_per_atom": 44, "magnetic_order": "none"}, "notes_on_the_results": {"notes": ["The free electrons' plasma energy is 6.98 eV (7.6 at 35° from a, 7.0 at 39° from b and 6.3 at 30° from c). The plasmon is given for light polarised in the direction in which the crystal conducts best. That polarisation's ε₁ first rises through zero at 6.48 eV, but with an ε₂ of 3.3 that is too damped to count as a plasmon. With such a loss a zero counts only if its width is under a fifth of its energy, and this one's width is more than that energy. That polarisation has no plasmon up to 22 eV.", "For light polarised in the direction in which the crystal conducts best, the ε₂ of the transitions between bands is already over 1 at 0.3 eV, the lowest energy that is looked at, so no onset is given.", "The absorption of a small sphere of it in water has no strong, clear peak between 0.5 and 5 eV, but rises to 100 μm² per μm³ by 5 eV. The sphere's plasmon needs ε₁ near −3.5 and a small ε₂.", "From 6.26 eV to 6.96 eV, ε₁ is negative for one polarisation and positive for another. But to count as hyperbolic it has to be larger in size than ε₂ in both, and no such range is 0.05 eV wide. Within that stretch it comes nearest at 6.51 eV, where ε is −0.13 + 3.2i at 6° from b and 0.12 + 3.2i at 40° from c."]}, "run_times": {"this_property": ["r²SCAN single point with independent-particle optics (9 atoms, 432 k-points, 216-point k-mesh for the optics, 126 bands, k·p interpolation between the k-points): 78 s on 16 vCPUs (AMD EPYC)."]}}